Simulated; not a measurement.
{"formula": "Ce2MgPd3Si4", "space_group": "P-4m2", "property": "a calculation that gave no result", "of": {"calculation": "a swap", "settings": {"elements": "metals"}}, "method": {"name": "a swap, for the crystal as relaxed in r²SCAN", "program": "dft"}, "notes": ["The remaining notes are on the crystal's structure and ground state.", "r²SCAN leaves the 4f electron of trivalent Ce at the Fermi level, which can make an insulator a metal. A partly filled 4f shell has several states in r²SCAN, and a calculation can end in one that is up to 0.1 eV per atom above the lowest.", "r²SCAN can give a metal moments that are too large, or that the real one lacks, and can choose the wrong order."], "caution": "Some of these results are doubtful; see the notes after them.", "structure": {"cell": {"a": 4.209, "c": 10.423}, "sites": [["Ce", "2g", 0, 0.5, 0.2602], ["Mg", "1a", 0, 0, 0], ["Pd", "1b", 0.5, 0.5, 0], ["Pd", "2g", 0, 0.5, 0.6161], ["Si", "1c", 0.5, 0.5, 0.5], ["Si", "1d", 0, 0, 0.5], ["Si", "2g", 0, 0.5, 0.8505]], "relaxed_in": "r²SCAN", "starting_structure": "a calculated one from the Alexandria database"}, "ground_state": {"method": "r²SCAN", "program": "dft", "energy_above_hull_meV_per_atom": 43, "magnetic_order": "antiferromagnetic"}, "notes_on_the_results": {"notes": ["Those differ slightly, which adds to the error of any difference between the runs, and can by itself fail a check.", "It was stopped before it finished."]}, "run_times": {"this_calculation": ["The learned potential PET-OMat, relaxations of a supercell with an antisite pair (80 atoms, 29 defect positions): 63 s on 16 vCPUs (AMD EPYC).", "r²SCAN single point, 2 runs (40 atoms, spin-polarised): 9.0 min (32 k-points) and 20 min (250 k-points) on 16 vCPUs (Intel Xeon).", "r²SCAN relaxation in a fixed cell, with its SCF unconverged, 11 runs (80 atoms, 16 k-points, spin-polarised): 19 to 59 min each on 16 vCPUs, summing to 7.5 h.", "r²SCAN relaxation in a fixed cell, 8 runs (80 atoms, 16 k-points, spin-polarised): from 9.3 min (6 steps) to 77 min (29 steps) on 16 vCPUs, summing to 4.5 h.", "r²SCAN single point, 11 runs (80 atoms, 16 k-points, spin-polarised): 2.9 to 18 min each on 16 vCPUs, summing to 1.7 h.", "r²SCAN relaxation in a fixed cell, unfinished, 9 runs (80 atoms, 16 k-points, spin-polarised): 5.0 h each on 32 vCPUs (Intel Xeon), summing to 45 h.", "r²SCAN relaxation in a fixed cell (80 atoms, 16 k-points, spin-polarised, 4 steps): 3.5 h on 32 vCPUs (Intel Xeon).", "Together these used 1781 vCPU-hours."]}}